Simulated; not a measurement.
{"formula": "VNi12Sn3", "space_group": "P4/mmm", "property": "Bader charges", "method": {"name": "r²SCAN, with Bader's analysis of the density", "program": "our DFT code", "known_error": "In our tests on over 100 crystals, our DFT code's and VASP's mean charges of an element differed by 0.01 e in the median, and by about 0.3 e at most, in perchlorates, where our DFT code's match a calculation with all the electrons."}, "notes": ["Sites are numbered by element in the order of the structure's list, and are given only where an element's atoms differ by 0.05 e or more.", "A Bader charge is not an oxidation state: in a salt it's usually smaller, and in an alloy it also counts how the atoms share the space.", "Our own script averages the atoms' charges, and gives any maximum of the density on a bond between two like atoms of a non-metal or metalloid to those atoms.", "Electrons between the atoms, as in an electride, count as an atom's unless the density has a maximum there.", "The values leave out spin–orbit coupling."], "values": {"mean_charges_e": {"V": 1.16, "Ni": -0.24, "Sn": 0.56}, "charges_of_unlike_sites_e": {"Ni1": -0.3, "Ni2": -0.21, "Ni3": -0.21, "Ni4": -0.29, "Ni5": -0.19}, "mean_basin_volumes_Å3": {"V": 9.2, "Ni": 11.7, "Sn": 14.7}}, "structure": {"cell": {"a": 3.655, "c": 14.507}, "sites": [["V", "1a", 0, 0, 0], ["Ni", "1c", 0.5, 0.5, 0], ["Ni", "1d", 0.5, 0.5, 0.5], ["Ni", "2h", 0.5, 0.5, 0.2424], ["Ni", "4i", 0, 0.5, 0.1127], ["Ni", "4i", 0, 0.5, 0.3716], ["Sn", "1b", 0, 0, 0.5], ["Sn", "2g", 0, 0, 0.2448]], "relaxed_in": "r²SCAN", "starting_structure": "a calculated one from the Alexandria database"}, "ground_state": {"method": "r²SCAN", "program": "our DFT code", "energy_above_hull_meV_per_atom": 5, "magnetic_order": "none"}, "run_times": {"this_property": ["Our DFT code, r²SCAN single point with Bader charges (16 atoms, 1,176 k-points): 24 s on 16 vCPUs (AMD EPYC)."]}}